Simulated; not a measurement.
{"formula": "KCu3S2", "space_group": "C2/m", "property": "relaxed structure and ground state", "method": {"name": "AM05", "program": "VASP 6.6.1", "in_general": "The crystal is relaxed with density functional theory in VASP, a plane-wave PAW code, using AM05, a GGA functional, with spin. DFT starts from a learned potential's guess (PET-MAD or PET-OMat) where that lies near the starting structure, and from the starting structure too where the guess goes far. A few collinear magnetic orders are tried wherever a moment survives, and the relaxation keeps the starting symmetry unless such an order lowers it. All this is at 0 K, for perfectly ordered crystals, without zero-point energy, spin–orbit coupling, a Hubbard U or long-range dispersion forces. VASP gives the energies, forces and stresses, and our own optimiser moves the atoms and the cell, with the stress corrected for the finite cutoff."}, "structure": {"cell": {"a": 14.382, "b": 3.831, "c": 8.231, "beta": 113.04}, "sites": [["K", "4i", 0.1358, 0, 0.0484], ["Cu", "4i", 0.0603, 0, 0.4066], ["Cu", "4i", 0.3116, 0, 0.5743], ["Cu", "4i", 0.4088, 0, 0.3653], ["S", "4i", 0.1924, 0, 0.6821], ["S", "4i", 0.4787, 0, 0.7633]], "relaxed_in": "AM05", "starting_structure": "a measured one from the Crystallography Open Database", "before_relaxation": {"space_group": "C2/m", "cell": {"a": 14.773, "b": 3.946, "c": 8.182, "beta": 113.5}, "sites": [["K", "4i", 0.1346, 0, 0.0433], ["Cu", "4i", 0.0606, 0, 0.4021], ["Cu", "4i", 0.3116, 0, 0.5735], ["Cu", "4i", 0.4036, 0, 0.3564], ["S", "4i", 0.1953, 0, 0.6847], ["S", "4i", 0.4796, 0, 0.7605]]}}, "values": {"volume_Å3_per_atom": 17.39, "density_g_per_cm3": 4.68, "band_gap_eV": 0.5, "least_direct_gap_eV": 0.54, "magnetic_order": "none"}, "measured": ["Measured at an unlisted temperature: a = 14.773 Å, b = 3.946 Å, c = 8.182 Å and β = 113.50° (Zeitschrift für Naturforschung B 32, 11, 1977; COD 7221193). The relaxed volume is 4.6% smaller. In the measured cell, the relaxed fractional coordinates put every atom within 0.09 Å of its measured place."], "notes_on_the_results": {"notes": ["Relaxed KCu₃S₂: space group C2/m, 12 atoms in the primitive cell, 17.39 Å³ per atom, 4.68 g/cm³", "Neighbours: K has 7 S at 3.18 to 3.42 Å. Cu1 has 3 S (2 at 2.31 and 1 at 2.32 Å) and 7 Cu at 2.60 to 2.82 Å. Cu2 has 4 S (1 at 2.22, 1 at 2.30 and 2 at 2.83 Å, the nearest two 120° apart) and 5 Cu (2 at 2.57, 1 at 2.61 and 2 at 2.62 Å) [CuS₄ tetrahedron, uneven bonds, angles 85 to 120°]. Cu3 has 3 S (1 at 2.25 and 2 at 2.34 Å) and 6 Cu at 2.60 to 2.82 Å [1 more S at 3.03 Å]. S1 has 6 Cu (4 at 2.22 to 2.34 and 2 at 2.83 Å) and 3 K (2 at 3.23 and 1 at 3.42 Å). S2 has 4 Cu (1 at 2.25, 1 at 2.30 and 2 at 2.31 Å) and 4 K (2 at 3.18 and 2 at 3.28 Å) [SCu₄K₄ square antiprism]. The shortest K–Cu distance is 3.47 Å and K–K 3.67 Å.", "Elemental S couldn't be calculated in AM05, so there is no formation energy.", "Magnetism: no moments survive from a start with parallel spins.", "Band gap (AM05): 0.50 eV, indirect, from the zone-boundary point k = (1, 0, −0.5) to Γ. The least direct gap is 0.54 eV, at Γ. Here k is in the reciprocal axes of the conventional cell."]}, "run_times": {"this_calculation": ["VASP, AM05 single point, 3 runs (12 atoms): from 36 s (24 k-points, spin-polarised, light settings) to 95 s (108 k-points) on 16 vCPUs, summing to 3.8 min.", "The learned potential PET-OMat, finite-difference Hessian to precondition DFT's relaxation (12 atoms): 10 s on 4 vCPUs (Intel Xeon).", "VASP, AM05 relaxation (12 atoms, 48 k-points, 4 steps): 2.3 min on 16 vCPUs (Intel Xeon).", "VASP, AM05 single point with band energies (12 atoms, 108 k-points, bands at 198 k-points): 4.0 min on 16 vCPUs (AMD EPYC).", "Together these used 2.7 vCPU-hours."]}}